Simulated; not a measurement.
{"material": "amorphous SiO₂/largely crystalline HfO₂ with an oxide layer of 75% Y and 25% B", "family": "dipole layers between amorphous silica and largely crystalline hafnia", "design": {"dopant": "Y", "codopant": "B", "share": 25}, "added_cations_1e14_per_cm2": {"B": 1.81, "Y": 5.44}, "method": "Learned potentials made this structure. NEP89 quenched the two films, and PET-MAD relaxed them, and then, with every mass set to 25 u, melted the middle of the stack at 5000 K, held it at 3200 K for 4.5 ps, cooled it to 1400 K in 9 ps and then to 100 K, and relaxed it. r²SCAN at 500 eV (PAW, Γ point, dipole correction) then relaxed it for up to 12 steps, towards 0.12 eV/Å. Atoms tagged 0 stayed where the potentials put them, and those tagged 2 moved as one body. The undoped stacks' and crystalline oxides' values were calculated beforehand in the DFT code, with the same PAW files. A threshold shift is the vacuum step of a blank, which is the same stack with a layer of HfO₂, less this stack's.", "check_against_measurements": "This method missed its check: for six elements, differences between mean shifts were 0.32 V off, where 0.25 was allowed and predicting no change gives 0.44. That supports a large change's direction, and not its size. The other quantities are unchecked. No measured shift was compared for B. Measured with Y alone, in other stacks: −0.14 V for 0.1 nm of its oxide, and −0.22 V for 0.7 nm (Zheng et al., IEEE Transactions on Electron Devices, 2022).", "limits": "There is no silicon channel, gate metal or fixed charge, and the layer was put at the interface by hand. The potentials have no explicit long-range electrostatics. PET-MAD's energies favour large dipoles more than r²SCAN's do, so it probably exaggerates differences between layers. The slab's free faces can set its gap. The melt's height is fixed by an assumed volume for each oxide, which the added thickness mostly repeats.", "note": "This is one small glass. Its step scatters from glass to glass by 0.6 to 1.2 V, depending on the layer, so only the mean of many is a prediction. A state's shares are as the DFT code divides it among the atoms, and another division would give other shares.", "zero_of_the_shifts": "The blank only adds HfO₂ to HfO₂, which should shift nothing, yet its vacuum step lies 0.26 ± 0.05 V from that of the stack with no layer, for an unknown cause. So the zero of these shifts is unsure by about that much, and those from the blank were mostly more negative than the measured ones.", "threshold_shift_of_all_cells_V": {"mean": -0.289, "standard_error": 0.069, "cells": 127, "mean_from_the_stack_with_no_layer": -0.021}, "r2SCAN": {"vacuum_step_hafnia_less_silica_eV": 0.197, "slab_gap_eV": 3.901, "highest_filled_state_shares": {"O": 0.95, "Si": 0.0, "Hf": 0.05, "Y": 0.0, "B": 0.0}, "lowest_empty_state_shares": {"O": 0.69, "Si": 0.28, "Hf": 0.01, "Y": 0.02, "B": 0.0}, "threshold_shift_V": -1.781, "largest_force_left_eV_per_angstrom": 0.237, "dopants": {"B": {"effective_coordination_number": 2.94, "oxygen_bond_angstrom": 1.373, "share_of_its_oxygens_on_Si": 0.67, "share_of_its_oxygens_on_Hf": 0.0}, "Y": {"effective_coordination_number": 5.26, "oxygen_bond_angstrom": 2.269, "share_of_its_oxygens_on_Si": 0.41, "share_of_its_oxygens_on_Hf": 0.63}}, "Si_O_Si_bridges": 42, "oxygens_on_one_Si": 12, "O_O_bonds": 0}, "structure_from_the_learned_potentials": {"cell_angstrom": [10.5, 10.5, 29.0], "elements": "O O Si O O O O Si O O O Si O O O Si O Si Si O O O O O O O Si O Si Si O O O Si O O Si O Si O Si O O O O Si O O Si O Si O O O O Si O O Si O O Si Si O O Si Si O Si Si O O O Hf O Hf O Hf Hf Hf Hf Hf O O O O O Hf O O O O O O O Hf O Hf O Hf O Hf O O Hf O Hf O Hf O O O Hf O O O O Hf O O O O O Hf O Hf Hf O O O Hf O Hf O O O O Hf O Hf O O O O O Y B O Y Y O O Y O O O O O O O B O Y Y", "tags": "01110110011110011111010011011001010100000110011000001100011110110000110111122212122222121112121122212221112212111122212212121121121111112222212111111111111111111111", "positions_angstrom": [[8.967, 6.445, 8.222], [10.4, 0.132, 13.99], [3.541, 2.18, 14.671], [5.048, 6.612, 9.938], [9.405, 0.626, 8.108], [6.201, 6.683, 15.31], [9.31, 4.91, 10.399], [9.169, 3.607, 6.353], [5.308, 5.463, 5.394], [4.212, 2.849, 13.33], [7.565, 9.293, 12.82], [8.416, 8.954, 11.505], [3.33, 7.694, 11.59], [7.286, 8.563, 7.985], [1.901, 3.538, 7.635], [1.218, 0.551, 13.219], [0.624, 0.648, 9.891], [1.985, 4.326, 9.01], [9.809, 10.326, 9.429], [2.851, 9.498, 9.774], [4.008, 9.13, 7.474], [3.567, 4.702, 9.16], [6.119, 5.39, 7.827], [0.86, 5.498, 8.895], [4.534, 10.301, 11.539], [0.465, 5.289, 12.627], [3.455, 10.267, 8.47], [8.892, 3.611, 12.724], [3.139, 9.29, 11.361], [6.698, 5.622, 6.275], [3.082, 10.198, 5.313], [2.258, 1.303, 14.199], [2.336, 0.606, 7.646], [1.312, 1.857, 10.705], [7.866, 4.524, 5.928], [0.736, 1.77, 12.205], [9.377, 0.523, 6.481], [7.292, 7.122, 5.919], [1.704, 3.716, 6.032], [3.676, 7.601, 5.179], [1.979, 0.696, 6.051], [1.129, 7.321, 16.531], [7.806, 7.883, 10.406], [3.804, 6.419, 7.359], [4.608, 0.813, 8.993], [4.979, 7.26, 14.434], [5.311, 2.412, 11.048], [8.884, 2.026, 6.029], [8.414, 7.812, 8.896], [9.402, 3.874, 7.938], [4.685, 5.792, 8.55], [0.396, 0.261, 5.903], [1.299, 3.355, 10.125], [3.285, 3.225, 15.822], [2.661, 4.949, 5.469], [9.754, 5.168, 8.843], [0.123, 4.007, 5.67], [9.75, 8.2, 12.109], [5.026, 3.606, 12.18], [5.34, 6.894, 12.84], [8.787, 10.334, 10.705], [7.172, 8.71, 6.352], [9.516, 4.986, 12.013], [2.888, 1.583, 10.798], [8.358, 9.813, 5.982], [4.127, 9.036, 5.858], [3.829, 6.07, 5.776], [2.122, 2.226, 5.475], [4.513, 6.53, 11.503], [4.403, 1.186, 10.561], [5.762, 9.239, 5.686], [9.8, 8.75, 8.982], [10.331, 4.84, 15.59], [0.205, 4.125, 17.506], [0.349, 4.847, 19.848], [3.887, 9.396, 22.286], [0.385, 5.514, 23.766], [2.134, 1.559, 23.39], [0.399, 8.466, 18.212], [7.382, 4.152, 22.296], [5.003, 10.038, 16.423], [2.135, 6.811, 23.394], [9.125, 5.562, 21.815], [7.387, 7.959, 23.821], [9.123, 0.311, 21.803], [0.385, 7.957, 23.817], [1.389, 10.167, 17.698], [0.384, 4.148, 22.292], [7.408, 4.266, 20.086], [4.23, 0.809, 18.09], [8.871, 5.122, 17.838], [5.638, 8.281, 22.006], [8.587, 7.866, 16.723], [2.134, 5.561, 21.811], [9.158, 0.828, 16.176], [7.827, 8.51, 18.534], [7.382, 2.706, 23.819], [7.384, 9.398, 22.286], [9.131, 3.035, 22.003], [3.061, 6.986, 17.068], [9.134, 8.281, 22.002], [0.384, 9.396, 22.288], [7.379, 0.264, 23.761], [9.491, 2.714, 18.537], [7.53, 3.209, 18.05], [1.914, 7.38, 18.98], [9.13, 1.561, 23.389], [5.633, 3.035, 22.005], [2.28, 0.152, 19.542], [5.636, 5.563, 21.813], [3.947, 9.718, 20.194], [6.103, 9.386, 17.987], [8.914, 5.709, 19.763], [7.443, 1.922, 13.406], [3.886, 0.262, 23.759], [2.136, 3.032, 22.0], [0.385, 2.705, 23.812], [10.345, 1.058, 17.742], [5.632, 0.312, 21.801], [3.885, 7.956, 23.817], [4.142, 6.388, 18.713], [2.135, 8.282, 22.002], [0.738, 9.532, 20.091], [5.636, 6.81, 23.399], [2.118, 4.814, 17.816], [5.591, 5.367, 19.597], [5.632, 1.557, 23.389], [9.317, 9.866, 18.265], [3.819, 4.272, 20.156], [0.376, 0.264, 23.759], [5.718, 0.135, 19.591], [7.26, 9.496, 20.221], [2.27, 5.611, 19.72], [7.074, 6.722, 19.282], [9.537, 7.501, 19.357], [1.749, 1.978, 18.954], [7.381, 5.515, 23.777], [9.133, 6.812, 23.398], [3.881, 2.704, 23.819], [3.885, 4.148, 22.293], [2.132, 0.309, 21.806], [4.194, 4.926, 11.735], [3.884, 5.514, 23.768], [2.008, 9.86, 12.369], [6.555, 4.01, 12.54], [8.185, 5.89, 15.769], [9.351, 7.24, 13.01], [5.651, 4.094, 18.056], [3.587, 2.939, 17.923], [8.79, 9.446, 15.103], [8.554, 6.175, 12.638], [3.51, 6.585, 15.013], [1.134, 6.174, 14.528], [4.775, 8.882, 14.48], [7.912, 3.487, 16.074], [6.767, 1.611, 18.83], [0.567, 2.503, 16.448], [3.631, 8.756, 16.938], [6.802, 10.128, 15.425], [9.694, 7.349, 14.325], [7.571, 3.135, 12.854], [4.643, 1.08, 15.118], [6.002, 0.151, 13.509], [9.473, 2.459, 14.845]]}, "structure_after_r2SCAN": {"cell_angstrom": [10.5, 10.5, 29.0], "elements": "O O Si O O O O Si O O O Si O O O Si O Si Si O O O O O O O Si O Si Si O O O Si O O Si O Si O Si O O O O Si O O Si O Si O O O O Si O O Si O O Si Si O O Si Si O Si Si O O O Hf O Hf O Hf Hf Hf Hf Hf O O O O O Hf O O O O O O O Hf O Hf O Hf O Hf O O Hf O Hf O Hf O O O Hf O O O O Hf O O O O O Hf O Hf Hf O O O Hf O Hf O O O O Hf O Hf O O O O O Y B O Y Y O O Y O O O O O O O B O Y Y", "tags": "01110110011110011111010011011001010100000110011000001100011110110000110111122212122222121112121122212221112212111122212212121121121111112222212111111111111111111111", "positions_angstrom": [[8.967, 6.445, 8.222], [10.831, 0.21, 14.241], [3.982, 2.105, 14.551], [5.124, 6.66, 9.851], [9.405, 0.626, 8.108], [6.573, 6.373, 15.045], [9.344, 4.987, 10.41], [9.169, 3.607, 6.353], [5.308, 5.463, 5.394], [4.76, 2.754, 13.257], [7.899, 9.178, 12.867], [8.615, 8.885, 11.487], [3.561, 7.689, 11.642], [7.286, 8.563, 7.985], [1.901, 3.538, 7.635], [1.521, 0.558, 13.237], [0.702, 0.607, 9.856], [1.978, 4.323, 9.022], [9.864, 10.308, 9.402], [2.929, 9.475, 9.802], [4.008, 9.13, 7.474], [3.554, 4.732, 9.19], [6.119, 5.39, 7.827], [0.86, 5.498, 8.895], [4.68, 10.334, 11.502], [0.823, 5.393, 12.368], [3.455, 10.267, 8.47], [9.261, 3.689, 12.686], [3.33, 9.279, 11.37], [6.698, 5.622, 6.275], [3.082, 10.198, 5.313], [2.615, 1.485, 13.946], [2.336, 0.606, 7.646], [1.375, 1.809, 10.701], [7.866, 4.524, 5.928], [0.798, 1.643, 12.202], [9.377, 0.523, 6.481], [7.292, 7.122, 5.919], [1.704, 3.716, 6.032], [3.676, 7.601, 5.179], [1.979, 0.696, 6.051], [1.85, 7.16, 16.343], [7.884, 7.848, 10.423], [3.804, 6.419, 7.359], [4.608, 0.813, 8.993], [5.496, 7.184, 14.196], [5.446, 2.458, 10.86], [8.884, 2.026, 6.029], [8.414, 7.812, 8.896], [9.402, 3.874, 7.938], [4.685, 5.792, 8.55], [0.396, 0.261, 5.903], [1.302, 3.307, 10.111], [3.873, 3.157, 15.704], [2.661, 4.949, 5.469], [9.754, 5.168, 8.843], [0.123, 4.007, 5.67], [10.041, 8.187, 11.905], [5.384, 3.604, 12.059], [5.803, 6.964, 12.574], [8.859, 10.299, 10.681], [7.172, 8.71, 6.352], [9.813, 5.078, 11.973], [2.964, 1.602, 10.835], [8.358, 9.813, 5.982], [4.127, 9.036, 5.858], [3.829, 6.07, 5.776], [2.122, 2.226, 5.475], [4.762, 6.547, 11.443], [4.483, 1.219, 10.55], [5.762, 9.239, 5.686], [9.816, 8.743, 8.916], [11.085, 4.667, 15.289], [1.052, 4.028, 17.228], [1.214, 4.77, 19.55], [4.774, 9.312, 22.003], [1.273, 5.431, 23.483], [3.021, 1.476, 23.106], [1.356, 8.417, 17.992], [8.27, 4.068, 22.013], [5.562, 9.931, 16.323], [3.023, 6.728, 23.111], [10.012, 5.478, 21.531], [8.274, 7.876, 23.538], [10.01, 0.227, 21.52], [1.272, 7.874, 23.534], [2.182, 10.214, 17.465], [1.272, 4.065, 22.008], [8.292, 4.165, 19.824], [4.938, 0.712, 17.895], [9.688, 4.931, 17.531], [6.525, 8.198, 21.722], [8.668, 7.688, 16.38], [3.021, 5.477, 21.528], [9.345, 1.28, 16.41], [8.591, 8.329, 18.28], [8.27, 2.623, 23.535], [8.272, 9.314, 22.003], [10.019, 2.952, 21.719], [3.827, 6.743, 16.796], [10.021, 8.198, 21.719], [1.271, 9.313, 22.004], [8.267, 0.181, 23.477], [10.364, 2.652, 18.411], [8.419, 2.954, 17.61], [2.791, 7.241, 18.759], [10.018, 1.477, 23.105], [6.52, 2.951, 21.722], [3.139, 0.19, 19.28], [6.524, 5.48, 21.529], [4.775, 9.659, 19.931], [6.862, 9.307, 17.762], [9.773, 5.568, 19.459], [7.859, 1.893, 13.159], [4.774, 0.178, 23.476], [3.024, 2.948, 21.716], [1.272, 2.621, 23.528], [11.037, 1.003, 17.52], [6.519, 0.228, 21.518], [4.773, 7.872, 23.533], [5.005, 6.186, 18.382], [3.022, 8.198, 21.719], [1.523, 9.526, 19.781], [6.524, 6.727, 23.116], [2.94, 4.746, 17.535], [6.491, 5.207, 19.302], [6.52, 1.474, 23.106], [10.147, 9.562, 17.41], [4.723, 4.135, 19.867], [1.264, 0.18, 23.476], [6.561, 0.036, 19.366], [8.202, 9.482, 19.902], [3.145, 5.477, 19.46], [7.927, 6.626, 19.125], [10.372, 7.386, 18.9], [2.672, 2.031, 18.754], [8.269, 5.431, 23.493], [10.021, 6.728, 23.115], [4.769, 2.62, 23.535], [4.772, 4.064, 22.01], [3.019, 0.225, 21.523], [4.502, 4.938, 11.733], [4.772, 5.43, 23.485], [2.217, 9.809, 12.423], [6.943, 3.979, 12.286], [8.637, 5.799, 15.398], [9.828, 7.346, 12.974], [6.603, 4.009, 17.726], [4.532, 2.893, 17.736], [9.217, 9.521, 15.299], [8.965, 6.236, 12.823], [3.995, 6.54, 14.664], [1.696, 6.212, 14.294], [5.412, 8.791, 14.391], [8.45, 3.595, 15.642], [7.395, 1.625, 18.63], [1.21, 2.322, 16.201], [4.294, 8.557, 16.844], [7.287, 10.368, 15.295], [10.358, 7.54, 14.2], [7.957, 3.132, 12.694], [4.89, 0.843, 14.947], [6.418, 0.164, 13.398], [10.01, 2.492, 14.645]]}, "run_times": ["melt and quench of 2 cells with the learned potential PET-MAD, 64 runs (164 atoms): 1,966 to 5,581 s each on 4 vCPUs (AMD EPYC, Intel Xeon).", "r²SCAN relaxation, 127 runs (164 atoms): 121 to 955 s each on 16 vCPUs (AMD EPYC, Intel Xeon).", "HSE06 single point, 4 runs (164 atoms): 541 to 671 s each on 16 vCPUs (AMD EPYC)."]}